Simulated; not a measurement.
{"formula": "Rb2Sb2Se3S", "space_group": "P1", "property": "point defect", "of": {"defect": "N on Se's site", "site": ["Se", "1a", 0.8017, 0.6285, 0.4579]}, "method": {"name": "DD-RSH-CAM supercell at one k-point, with the atoms held where r²SCAN+rVV10 left them after a search in PBEsol, and corrected for its size", "program": "VASP 6.6.1, with our DFT code for the band gap and the permittivities, and pydefect 0.10.1 for the correction", "known_error": "Four deep acceptors' levels were 0.4 to 1.2 eV deeper than measured."}, "notes": ["Only the nearest neighbours are listed, so longer bonds may be left out.", "The remaining notes are on the crystal's structure and ground state.", "The gap in r²SCAN+rVV10 is typically 20 to 30% too narrow, by our tests."], "caution": "Some of these results are doubtful; see the notes after them.", "values": {"host_band_gap_eV": 2.66, "stable_charges": [0, -1], "further_charges_may_be_stable": true, "transition_levels": [{"charges": "0/-1", "above_valence_band_eV": 1.14, "below_conduction_band_eV": 1.51}]}, "structure": {"cell": {"a": 6.63, "b": 6.794, "c": 7.117, "alpha": 113.72, "beta": 106.92, "gamma": 93.58}, "sites": [["Rb", "1a", 0, 0, 0], ["Rb", "1a", 0.3137, 0.7146, 0.4805], ["Sb", "1a", 0.5668, 0.44, 0.9929], ["Sb", "1a", 0.7319, 0.2567, 0.4662], ["Se", "1a", 0.3674, 0.2346, 0.5242], ["Se", "1a", 0.8017, 0.6285, 0.4579], ["Se", "1a", 0.9313, 0.4637, 0.9297], ["S", "1a", 0.5105, 0.0928, 0.0101]], "relaxed_in": "r²SCAN+rVV10", "starting_structure": "a calculated one from the Open Quantum Materials Database"}, "ground_state": {"method": "r²SCAN+rVV10", "program": "our DFT code", "energy_above_hull_meV_per_atom": 21, "magnetic_order": "none"}, "notes_on_the_results": {"notes": ["Charges from +1 to −1 were calculated, in a supercell of 48 atoms whose images lie 12.6 Å apart. There, at one mean-value k-point, away from Γ, VASP relaxed eleven defect structures with PBEsol, and then, with r²SCAN+rVV10, the best at each charge that the defect held. A relaxation stops, often at its first step in the second functional, once it is predicted to gain under 4 meV more in the first or 8 meV in the second, and that gain is counted. One that runs out of steps may have up to 50 meV left. The size correction (after Kumagai and Oba) uses a static permittivity of 5 to 32 by axis. Of three sites it is on the one that is lowest at a charge of −1, by 0.01 and 0.06 eV in PBEsol. Its other charges were started only there, and on another site its levels may differ.", "VASP then ran DD-RSH-CAM on three of the defect's structures and on the perfect cell, with the atoms held. Those are the states that were stable in r²SCAN or might become so, and the hybrid hasn't tested any other charge. The valence-band top is the perfect cell's highest level, moved by r²SCAN's step from its k-point to the true top, and the gap of 2.7 eV is DD-RSH-CAM's by our DFT code. These values leave out spin–orbit coupling, which narrows the ground state's gap by 0.05 eV. DD-RSH-CAM's share of exact exchange falls from 100% at short range to 18% at long range, which is the inverse of the crystal's electronic permittivity, and is half way between at 0.4 Å.", "As the Fermi level rises through the gap, the defect's charge goes from 0 to −1. (0/−1) lies 1.14 eV above the valence-band top and 1.51 eV below the conduction-band bottom. No positive state was found to be stable in the gap (but no starting structure put a second hole into the first one's distortion).", "Counting from the valence-band top, the study from r²SCAN+rVV10's energies, in HSE06's gap of 2.1 eV, has (0/−1) at 0.88 eV. That puts (0/−1) 1.26 eV below HSE06's conduction-band bottom. That study's energy at a charge of 0 isn't plain r²SCAN's, whose self-interaction tends to spread a carrier. The trapped hole's energy is taken from its orbital, as calculated in the same structure without that carrier.", "At a charge of −1, it has 2 Sb at 2.02 to 2.07 Å and 3 Rb at 3.14 to 3.33 Å, where Se had 2 Sb at 2.57 to 2.89 Å and 3 Rb at 3.35 to 3.43 Å, and lies 0.4 Å off the site, and one Sb atom has moved 0.7 Å towards the defect's site. At a charge of 0, with one unpaired electron and 60% of the atoms' spin on one N, it has 2 Sb at 2.02 to 2.07 Å and 3 Rb at 3.20 to 3.42 Å, where Se had 2 Sb at 2.57 to 2.89 Å and 3 Rb at 3.35 to 3.43 Å, and lies 0.4 Å off the site.", "At a charge of −1, DD-RSH-CAM leaves a force of 1.1 eV/Å, net of any in the perfect cell, on an atom, so that state might gain up to some tenths of an eV by relaxing. With self-interaction taken out, the study in r²SCAN traps a hole 0.88 eV from the valence-band top, at a charge of 0. Methods can differ by half an eV or more on such a carrier, even on one structure.", "At a charge of +1 at least one starting structure didn't settle, or rearranged the whole cell, and is left out."]}, "run_times": {"this_property": ["Our DFT code, r²SCAN DFPT permittivity and Born charges with their ground state (8 atoms, 4×4×4 k-mesh, further k-points of its own for the field's response): 71 s on 16 vCPUs (Intel Xeon).", "Our DFT code, RPA@r²SCAN dielectric matrix at one q-point with its ground state (8 atoms, 2 k-points, 1,146 empty bands, 150 eV screening cutoff): 22 s on 16 vCPUs (Intel Xeon).", "Our DFT code, DD-RSH-CAM single point (8 atoms, 48 k-points): 3.9 min on 16 vCPUs (Intel Xeon).", "Our DFT code, DD-RSH-CAM's screened stand-in single point with band energies (8 atoms, 48 k-points, bands at 3 k-points): 4.2 min on 16 vCPUs (Intel Xeon).", "Our DFT code, r²SCAN single point (8 atoms, 36 k-points): 9 s on 4 vCPUs (Intel Xeon).", "Our DFT code, r²SCAN single point (8 atoms, 150 k-points): 10 s on 16 vCPUs (Intel Xeon).", "Our DFT code, r²SCAN single point with band energies (8 atoms, 36 k-points, bands at 155 k-points): 17 s on 16 vCPUs (Intel Xeon).", "Our DFT code, r²SCAN single point with band energies, 4 runs (8 atoms): from 15 s (36 k-points, bands at 15 k-points) to 26 s (36 k-points, bands at 80 k-points) on 4 vCPUs (Intel Xeon), summing to 81 s.", "Our DFT code, HSE06 single point with band energies (8 atoms, 48 k-points, bands at 3 k-points): 3.4 min on 16 vCPUs (Intel Xeon).", "Our DFT code, r²SCAN DFPT Γ-point phonons, permittivity and Born charges with their ground state (8 atoms, 4×4×4 k-mesh, further k-points of its own for the field's response): 54 s on 16 vCPUs (AMD EPYC).", "pydefect, finite-size charge corrections, 16 runs: 1 to 2 s each on 4 vCPUs, summing to 29 s.", "Its runs, timed or not, include those on the perfect crystal, and the semilocal search for the defect's structures."]}}